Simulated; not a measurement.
{"formula": "TlCa2PuBr8", "space_group": "P2/m", "property": "electric field gradients and quadrupole couplings", "method": {"name": "r²SCAN+U (U = 1 eV on Pu)", "program": "dft", "known_error": "In our tests on 74 crystals, none a known magnet or with a U, 83 quadrupole couplings lay typically 10% from the measured ones, but small ones can be far off, and in four salts with nearly degenerate d orbitals Fe's Mössbauer splittings were mostly 1.6 to 3 times too large."}, "notes": ["The gradients are for atoms at rest. Vzz is the tensor's principal value of largest size. A coupling is the size of eQVzz/h, for the isotope's tabulated quadrupole moment Q (Stone, IAEA, INDC(NDS)-0833, 2021). A site's number counts its element's sites in the structure's order.", "Spin–orbit coupling is left out, which can move the gradients at and beside Tl and Pu. In our tests it moved some heavy elements' by next to nothing, and Bi's in Bi₂Se₃ by over half.", "We haven't compared a gradient at Tl with measurement, so the known error doesn't cover it.", "The gradients are those of the magnetic state, whose order, uneven filling of the orbitals or slight distortion can give a site a gradient or an asymmetry that the structure's symmetry forbids. Where it makes a site's atoms differ, the largest is given. An NQR line leaves out the hyperfine field of that order, which would split it.", "The remaining notes are on the crystal's structure and ground state.", "r²SCAN+U can choose the wrong magnetic order, or give one to a crystal that really has none."], "caution": "The crystal's structure or ground state is in some doubt; see the notes after the results.", "values": {"sites": {"Tl": {"Vzz_1e21_V_per_m2": 4.76, "asymmetry": 0.79}, "Ca": {"Vzz_1e21_V_per_m2": -0.92, "asymmetry": 0.75, "isotope": "43Ca", "quadrupole_coupling_size_MHz": 0.909, "highest_NQR_line_MHz": 0.183}, "Pu": {"Vzz_1e21_V_per_m2": null}, "Br1": {"Vzz_1e21_V_per_m2": -8.41, "asymmetry": 0.54, "Vzz_axis": "at 79° to its shortest bond (to Ca)", "isotope": "79Br", "quadrupole_coupling_size_MHz": 62.7, "highest_NQR_line_MHz": 32.9}, "Br2": {"Vzz_1e21_V_per_m2": -12.8, "asymmetry": 0.67, "Vzz_axis": "at 83° to its shortest bond (to Pu)", "isotope": "79Br", "quadrupole_coupling_size_MHz": 95.3, "highest_NQR_line_MHz": 51.1}, "Br3": {"Vzz_1e21_V_per_m2": 11.5, "asymmetry": 0.77, "Vzz_axis": "at 19° to its shortest bond (to Pu)", "isotope": "79Br", "quadrupole_coupling_size_MHz": 86.0, "highest_NQR_line_MHz": 47.1}}}, "structure": {"cell": {"a": 6.766, "b": 8.98, "c": 7.076, "beta": 90.36}, "sites": [["Tl", "1a", 0, 0, 0], ["Ca", "2l", 0.5, 0.2457, 0.5], ["Pu", "1b", 0, 0.5, 0], ["Br", "2m", 0.2689, 0, 0.6302], ["Br", "2n", 0.2613, 0.5, 0.6625], ["Br", "4o", 0.2539, 0.2794, 0.1632]], "relaxed_in": "r²SCAN+U (U = 1 eV on Pu)", "starting_structure": "a calculated one from the Alexandria database"}, "ground_state": {"method": "r²SCAN+U", "program": "dft", "energy_above_hull_meV_per_atom": 51, "magnetic_order": "ferromagnetic", "kind_of_order_is_decided_in_this_method": false}, "notes_on_the_results": {"notes": ["In 10²¹ V/m², Vzz comes out as +16.7 (asymmetry 0.63) at Pu. That isn't given as a value, since the f shell may be partly filled, and this calculation can't be relied on for which of its orbitals are filled.", "By Löwdin's projections, Br1's p orbital along the axis of Vzz holds 1.89 electrons, and the two across it 1.80 each on average; Br2's p orbital along the axis of Vzz holds 1.88 electrons, and the two across it 1.79 each on average; Br3's p orbital along the axis of Vzz holds 1.74 electrons, and the two across it 1.82 each on average. These counts move charge from anions to cations, so they compare only between sites with like neighbours, and to about 0.03 electron. In our tests an imbalance of under 0.2 electron followed the gradient poorly.", "The remaining notes are on the crystal's structure and ground state.", "The ground state's moments on plutonium are the spins alone, without the orbital moments that spin–orbit coupling brings. The real moments on plutonium, and their order, may be quite different, or they may vanish.", "The magnetic order is undecided, since the lowest states are too close to rank with confidence.", "The gap depends on the order: in r²SCAN+U and on the same k-points, another state, with opposed spins and no net moment, has a gap that is 0.06 eV wider.", "The electrons with a U may settle in several states, and this is the lowest that a search found in this cell."]}, "run_times": {"this_property": ["r²SCAN+U single point with electric field gradients (12 atoms, 108 k-points, spin-polarised): 53 s on 16 vCPUs (Intel Xeon).", "r²SCAN+U single point (12 atoms, 108 k-points, spin-polarised): 59 s on 16 vCPUs (Intel Xeon).", "Together these used 30 vCPU-minutes."]}}